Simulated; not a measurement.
{"formula": "Ni2Pt9In", "space_group": "P4/mmm", "property": "magnetocrystalline anisotropy and orbital moments", "method": {"name": "r²SCAN with spin–orbit coupling, in the projected form, by second variation, summed by tetrahedra", "program": "dft", "known_error": "On 20 ferromagnetic metals in our tests, given their measured structures and orders, it had the measured easy direction for 16 and the anisotropy constant within a factor of two for 10, but another order can reverse its sign. r²SCAN has no unique form for spins that can tilt. On 60 random magnets with small cells, in the DFT code but with smearing, older PAW data and coarser k-meshes, the spin–orbit part in its multicollinear form, which we trust less, differed from the projected form's by a median of 21%, and had the other sign for 6. In the projected form, second variation came within 10% of self-consistent runs for 56 of the 58 of those that had both."}, "notes": ["With so heavy an element, second variation can be a third off a self-consistent result.", "The anisotropy is for 0 K, and includes the dipolar energy. We haven't tested the orbital moments against measurements.", "The remaining notes are on the crystal's structure and ground state.", "r²SCAN can give a metal moments that are too large, or that the real one lacks, and can choose the wrong order."], "values": {"anisotropy_constant_MJ_per_m3": 0.56, "anisotropy_energy_meV_per_magnetic_atom": 0.31, "easy_axis": "c", "direction_is_clear_of_the_k_point_error": true, "orbital_moments_μB": {"spins along c": {"Ni": 0.027}, "spins along a": {"Ni": 0.025}}}, "structure": {"cell": {"a": 3.908, "c": 11.72}, "sites": [["Ni", "2g", 0, 0, 0.3403], ["Pt", "1c", 0.5, 0.5, 0], ["Pt", "2e", 0, 0.5, 0.5], ["Pt", "2h", 0.5, 0.5, 0.3384], ["Pt", "4i", 0, 0.5, 0.1776], ["In", "1a", 0, 0, 0]], "relaxed_in": "r²SCAN", "starting_structure": "a calculated one from the Alexandria database"}, "ground_state": {"method": "r²SCAN", "program": "dft", "energy_above_hull_meV_per_atom": 24, "magnetic_order": "antiferromagnetic"}, "notes_on_the_results": {"notes": ["In the calculated order, spins are opposed in all of the Ni–Ni pairs at 3.74 Å and in all at 3.91 Å. The real crystal's pattern can be another.", "Spin–orbit coupling is added to the collinear state by second variation. In r²SCAN the spin moments within atomic spheres are Ni ±1.05 μB.", "The easy axis is c. Spins at right angles to it, along a, cost 0.315 meV per magnetic atom more, so K = 0.56 MJ/m³, to within about 0.08 from the k-points and how they are summed.", "In meV per magnetic atom, the energy along a less that along c is made of +0.259 from spin–orbit coupling in second variation with smearing, +0.055 from removing the smearing and +0.001 from the dipolar fields between the atoms (without a sample's shape). Half the change in each element's spin–orbit energy is Ni +0.114, Pt −0.062, In −0.011. That splits what two elements cause together equally between them, and would add up to the first part if second order were exact. Here the shares add up to +0.042, which is far from it, so they are at best a rough guide to which element causes the anisotropy.", "Orbital moments are means over a site's atoms, projected on orthogonalised (Löwdin) atomic orbitals, in second variation, and positive where parallel to the atom's spin.", "The dipolar part is summed over the spin density of the run without spin–orbit coupling. It leaves out each atom's field on itself, taking an atom to be all the points that lie nearest to it.", "In its projected form, r²SCAN sees the spin density only along the direction that is being tested, so a tilt of the spins away from that direction has no exchange field.", "By the DFT code's own check, second variation's spin–orbit part may be off even in sign, through terms of higher order in the coupling or too coarse a k-mesh.", "By the DFT code's own check, the state without spin–orbit coupling may be unstable. No lower one was sought, and it could have another anisotropy.", "The finest k-mesh has 3,969 points. The directions' energies are summed on it by tetrahedra, which have no smearing but converge more slowly with the k-mesh. The density, the spin and orbital moments and the elements' shares have a Gaussian smearing of 0.1 eV. The PAW data and the cutoff, of 627 eV, are the defaults of the DFT code."]}, "run_times": {"this_property": ["r²SCAN single point (24 atoms, 147 k-points, spin-polarised): 40 s on 8 vCPUs (Intel Xeon).", "NumPy and SciPy, dipolar sum over the spin density: 14 s on 8 vCPUs (Intel Xeon).", "r²SCAN single point with force-theorem magnetic anisotropy, continued from the converged state, 2 runs (24 atoms, 147 k-points, spin-polarised): 7.3 min (1,176-point k-mesh for the non-self-consistent bands) and 20 min (3,969-point k-mesh for the non-self-consistent bands) on 8 vCPUs (Intel Xeon).", "Together these used 3.7 vCPU-hours."]}}